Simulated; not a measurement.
{"formula": "SrNb2V2O11", "space_group": "Cm", "property": "core-level shift in X-ray photoemission", "of": {"line": "Nb 3d", "reference": "niobium, in space group 229"}, "method": {"name": "r²SCAN without spin–orbit coupling, with a core electron taken out of one atom in a supercell of 48 atoms, and the valence electrons relaxed (ΔSCF). Our own script subtracts the reference crystal's result", "program": "VASP 6.6.1, with our DFT code and pydefect 0.10.1 for a charged supercell's images", "known_error": "In our tests on 16 lines of oxides with a gap, 11 shifts were 0.4 to 1.5 eV above the measured ones, by 1.1 on average, and the others, which were Ti's and those of the narrow-gap Bi₂O₂Se, were up to 0.8 below them."}, "notes": ["The hole leaves the supercell charged. The screening part includes a correction of +0.51 eV for its periodic images, with the electrons' permittivity of 4.1 to 4.8 that our DFT code gives in r²SCAN.", "Counted from the valence band's top, as the known error's measurements of such crystals are too, a shift tells as much of that top as of the atom's charge. Counted from the Fermi level, as most spectra are, the line would lie higher by up to that top's real distance from the conduction band. The top is r²SCAN's, whose error differs between kinds of state, so a small shift between two crystals with unlike tops may be the functional's.", "The sites of Nb are numbered as the structure lists them, and a value without a site is the mean over its atoms.", "A positive shift is a higher binding energy than the reference's. The initial-state part is from the level's depth in the ground state, and the screening part is positive where the hole is screened less well than in the reference. Satellites, vibrations and surfaces are left out.", "The level's depth is from the crystal's own cell, and the screening part from two runs of the supercell with the same settings, with the hole and without. There the hole's atom is a species of its own, and the others may have softer PAW files.", "The reference was calculated at its measured structure.", "The remaining notes are on the crystal's structure and ground state.", "In our tests on thirteen oxides of pentavalent V, the gap in r²SCAN was from 13% narrower than the measured one to 30% wider, and more often wider."], "structure": {"cell": {"a": 9.526, "b": 5.552, "c": 9.504, "beta": 109.22}, "sites": [["Sr", "2a", 0, 0, 0], ["Nb", "2a", 0.0863, 0, 0.3896], ["Nb", "2a", 0.8271, 0, 0.6116], ["V", "2a", 0.3659, 0, 0.185], ["V", "2a", 0.5735, 0, 0.8157], ["O", "2a", 0.2326, 0, 0.2714], ["O", "2a", 0.2718, 0, 1.0063], ["O", "2a", 0.5986, 0, -0.0057], ["O", "2a", 0.7466, 0, 0.7896], ["O", "2a", 0.9269, 0, 0.4687], ["O", "4b", 0.192, 0.2505, 0.5164], ["O", "4b", 0.4745, 0.2593, 0.2262], ["O", "4b", 0.4743, 0.2592, 0.7445]], "relaxed_in": "r²SCAN", "starting_structure": "a calculated one from the Open Quantum Materials Database"}, "values": {"binding_energy_from_the_valence_band_top_eV": 204.96, "binding_energy_shift_eV": 2.66, "initial_state_part_eV": 0.89, "screening_part_eV": 1.77, "binding_energy_from_the_valence_band_top_by_site_eV": {"Nb1": 204.96, "Nb2": 204.96}, "binding_energy_shift_by_site_eV": {"Nb1": 2.66, "Nb2": 2.66}, "initial_state_part_by_site_eV": {"Nb1": 0.89, "Nb2": 0.89}, "screening_part_by_site_eV": {"Nb1": 1.77, "Nb2": 1.77}, "counted_from": "the valence band's top", "reference_counted_from": "the Fermi level"}, "ground_state": {"method": "r²SCAN", "program": "our DFT code", "energy_above_hull_meV_per_atom": 0, "magnetic_order": "none"}, "run_times": {"this_property": ["Our DFT code, r²SCAN DFPT permittivity and Born charges with their ground state (16 atoms, 81 k-points, further k-points of its own for the field's response): 20 s on 16 vCPUs (AMD EPYC).", "pydefect, image-charge correction: 1 s on 4 vCPUs (Intel Xeon).", "Its runs, timed or not, include those on its reference."]}}